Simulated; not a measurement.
{"formula": "Sr6Al2Bi", "space_group": "Immm", "property": "orbital make-up of the electronic states", "method": {"name": "r²SCAN, with Löwdin's projections of the states", "program": "our DFT code", "known_error": "In our tests on 61 crystals, our DFT code and VASP agreed within 0.05 eV on a centre and 1 point on a share nine times in ten, but another choice of orbitals often changes a share by 10 to 60% of itself, and typically moves a centre by 0.1 eV, or by 0.3 for an early metal's d and 0.7 for a metal's p."}, "notes": ["Our DFT code projects the states on free atoms' orbitals, made orthogonal by Löwdin's method, and our own script averages over energy, so counts and shares are approximate.", "A shell's centre is the mean energy of the middle 80% of its filled states, over all its element's atoms, and its marks are the means around their 10% and 90% points. Its count includes its share of the bonds, so a formally empty shell has one too.", "Energies are from the Fermi level, and states are counted down to −17 eV. A shell may have gaps between its marks, so its centre is a mean and needn't be a level. Weight in a distant band can pull a mark far out, and the centre too.", "Densities of states are of both spins, and are converged to about 5%, except beside narrow peaks and in dips. Those at the Fermi level are averaged over about 0.1 eV, so beside a steep edge they take in its tail.", "The rest of the states lies in shells that aren't named, such as most elements' outer s, or in no orbital, as between the atoms. Most metals' empty p shells aren't projected on, so their neighbours' counts and shares take in part of that weight.", "The empty d shell of Sr is projected on for the shares, and not for the counts.", "The d shell of Sr is wide enough to take in part of the neighbours' states, so its weight at the Fermi level can be too high.", "These states are calculated without spin–orbit coupling, which would split Bi 6p."], "caution": "The crystal's structure or ground state is in some doubt; see the notes after the results.", "structure": {"cell": {"a": 10.646, "b": 11.233, "c": 11.963}, "sites": [["Sr", "8l", 0, 0.2929, 0.2339], ["Sr", "8m", 0.2006, 0, 0.1694], ["Sr", "8n", 0.2705, 0.3184, 0], ["Al", "4g", 0, 0.1296, 0], ["Al", "4i", 0, 0, 0.3911], ["Bi", "2b", 0, 0.5, 0.5], ["Bi", "2d", 0.5, 0, 0.5]], "relaxed_in": "r²SCAN", "starting_structure": "a calculated one from the Alexandria database"}, "values": {"filled_shells": {"Al 3p": {"electrons_per_atom": 3.2, "centre_eV": -1.06, "lower_mark_eV": -3.1, "upper_mark_eV": -0.2}, "Bi 6s": {"electrons_per_atom": 1.9, "centre_eV": -10.62, "lower_mark_eV": -10.7, "upper_mark_eV": -9.8}, "Bi 6p": {"electrons_per_atom": 4.8, "centre_eV": -2.1, "lower_mark_eV": -2.8, "upper_mark_eV": -1.0}}, "states_at_the_fermi_level_per_eV_per_atom": 0.48, "mean_states_per_eV_per_atom_in_ranges_from_the_fermi_level": {"−1.5 to 0 eV": 0.68, "−0.3 to 0 eV": 0.68, "0 to 0.3 eV": 0.55, "0 to 1.5 eV": 0.81}, "shares_at_the_fermi_level_percent": {"Sr 4d": 55, "Al 3p": 30, "Bi 6p": 3, "the rest": 12}, "states_at_the_fermi_level_per_eV_per_atom_of_its_element": {"Sr 4d": 0.39, "Al 3p": 0.64, "Bi 6s": 0.015, "Bi 6p": 0.14}}, "ground_state": {"method": "r²SCAN", "program": "our DFT code", "energy_above_hull_meV_per_atom": 90, "magnetic_order": "ferromagnetic"}, "notes_on_the_results": {"notes": ["Within 1.5 eV of the Fermi level the density of states, per eV and atom and averaged over about 0.1 eV, is highest (1.28) at the upper end of that range. Within 1.5 eV of the Fermi level it is lowest (0.48) at +0.05 eV.", "The remaining notes are on the crystal's structure and ground state.", "DFT often gives a metal weak moments that the real one lacks, so this one's may not be real."]}, "run_times": {"this_property": ["Our DFT code, r²SCAN single point with density of states, 2 runs (18 atoms, 5×5×5 k-mesh, 9×9×9 k-mesh for the density of states, spin-polarised): 2.3 to 6.4 min each on 16 vCPUs.", "Of these, the runs added for the analysis of the shells (methods run: r²SCAN) used 1.7 vCPU-hours.", "Of these, the runs added for the analysis of the Fermi level (methods run: r²SCAN) used 37 vCPU-minutes.", "A calculation may also rest on runs that weren't added for it."]}}